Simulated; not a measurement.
{"formula": "BaSr3Ti4O12", "space_group": "I4mm", "property": "thermal expansion", "method": {"name": "harmonic phonons by finite displacements in r²SCAN", "program": "Our DFT code for the forces and phonopy 4.13 for the interpolation, with our own scripts for the force constants and sums", "known_error": "In our tests of r²SCAN, 11 of 136 crystals with a measured structure had an imaginary mode, and in 7 crystals whose lowest mode was at 20i to 73i cm⁻¹, VASP's lay within 9 cm⁻¹ of it."}, "notes": ["The remaining notes are on the crystal's structure and ground state.", "The gap in r²SCAN is typically 20 to 30% too narrow, by our tests."], "caution": "Some of these results are doubtful; see the notes after them.", "values": {"mean_linear_expansion_at_300_K_1e-6_per_K": null}, "structure": {"cell": {"a": 7.844, "c": 7.927}, "sites": [["Ba", "2a", 0, 0, 0.0004], ["Sr", "2a", 0, 0, 0.4955], ["Sr", "4b", 0, 0.5, 0.4962], ["Ti", "8c", 0.2497, 0.2497, 0.744], ["O", "8c", 0.2472, 0.2472, 0.5089], ["O", "8d", 0.2512, 0, 0.2589], ["O", "8d", 0.2527, 0, 0.7565]], "relaxed_in": "r²SCAN", "starting_structure": "an ordered model of a disordered alloy, made by putting other elements into a structure from the Materials Project or the Crystallography Open Database and relaxing it with the learned potential PET-OMat"}, "ground_state": {"method": "r²SCAN", "program": "our DFT code", "energy_above_hull_meV_per_atom": 5, "magnetic_order": "none"}, "notes_on_the_results": {"notes": ["No expansion was calculated, since the quasi-harmonic approximation needs every phonon to be real.", "There are imaginary modes at 1 of the 4 wavevectors that were calculated. The lowest calculated mode is 67i cm⁻¹ at Γ. It has 62% of its kinetic energy on O and 33% on Ti, and moves the atoms mostly perpendicular to c. O moves furthest. So the crystal would distort at 0 K, unless zero-point motion prevents it. Heat can make such a structure stable, which harmonic phonons can't show."]}, "run_times": {"this_property": ["Our DFT code, r²SCAN single point (20 atoms, 128 k-points): 32 s on 4 vCPUs (AMD EPYC).", "Our DFT code, r²SCAN single point, 85 runs: from 14 s (20 atoms, 128 k-points) to 45 s (40 atoms, 4×4×4 k-mesh) on 16 vCPUs (AMD EPYC), summing to 44 min.", "Our DFT code, r²SCAN DFPT permittivity and Born charges with their ground state (20 atoms, 4×4×4 k-mesh, further k-points of its own for the field's response): 15 s on 16 vCPUs (AMD EPYC).", "phonopy, phonon spectrum and thermal properties from given force constants (20 atoms): 3 s on 4 vCPUs (AMD EPYC).", "phonopy, phonon density of states from given force constants (20 atoms): 2 s on 4 vCPUs (Intel Xeon).", "Together these used 12 vCPU-hours."]}}